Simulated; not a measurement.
{"formula": "Nb4V2C3As3", "space_group": "C2/c", "property": "altermagnetism and spin splitting", "method": {"name": "r²SCAN", "program": "dft", "known_error": "Its classing of a given order agreed with a second analysis for all 137 antiferromagnets in our tests, so it is as sure as the calculated order and structure."}, "notes": ["In the calculated order, spins are parallel out to 3.85 Å, and opposed in all of the V–V pairs at 4.29 Å and in half at 5.38 Å. The real crystal's pattern can be another.", "The remaining notes are on the crystal's structure and ground state.", "r²SCAN can give a metal moments that are too large, or that the real one lacks, and can choose the wrong order."], "values": {"is_altermagnet": false, "largest_spin_moment_within_a_sphere_μB": 0.62}, "structure": {"cell": {"a": 9.789, "b": 5.639, "c": 12.228, "beta": 105.44}, "sites": [["Nb", "8f", 0.1157, 0.0842, 0.0971], ["Nb", "8f", 0.218, 0.0827, 0.4029], ["V", "8f", 0.054, 0.4166, 0.9132], ["C", "4c", 0.25, 0.25, 0], ["C", "8f", 0.0813, 0.257, 0.5], ["As", "4e", 0, 0.8924, 0.25], ["As", "8f", 0.1545, 0.4291, 0.2499]], "relaxed_in": "r²SCAN", "starting_structure": "a calculated one from the Open Quantum Materials Database"}, "ground_state": {"method": "r²SCAN", "program": "dft", "energy_above_hull_meV_per_atom": 40, "magnetic_order": "antiferromagnetic"}, "notes_on_the_results": {"notes": ["It isn't an altermagnet, since a translation takes one spin's atoms to the other's, which makes the two spins' bands the same at every k-point. None of the orders that were searched is one."]}}